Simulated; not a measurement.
{"formula": "LiCeBrCl4", "space_group": "C2/m", "property": "effective masses", "method": {"name": "r²SCAN+rVV10 without spin–orbit coupling or phonons, as the bare bands' conductivity masses, averaged over each edge's carriers at 300 K", "program": "The DFT code and BoltzTraP2 26.3.1"}, "notes": ["A carrier's mass is the harmonic mean over directions.", "The distance to the next band is the least at one k-point, among the states within 0.1 eV of the edge.", "A density-of-states mass gives the effective density of states at 300 K, and can lie under the conductivity mass where a band isn't parabolic.", "Values are capped at 50 mₑ. A heavier mass is only rough, and the interpolation's noise can make it far too light.", "Coordinates of k are in the reciprocal axes of the conventional cell."], "caution": "Some of these results are doubtful; see the notes after them.", "structure": {"cell": {"a": 12.064, "b": 8.406, "c": 7.446, "beta": 98.51}, "sites": [["Li", "4i", 0.1238, 0, 0.3974], ["Ce", "4i", 0.2849, 0, 0.8971], ["Br", "4i", 0.4487, 0, 0.1976], ["Cl", "4i", 0.074, 0, 0.7185], ["Cl", "4i", 0.3071, 0, 0.5513], ["Cl", "8j", 0.1674, 0.1882, 0.139]], "relaxed_in": "r²SCAN+rVV10", "starting_structure": "a calculated one from the Alexandria database"}, "values": {"electron_mass_mₑ": "over 50", "electron_masses_by_direction_mₑ": {"along b": "over 50", "at 3° from a": "over 50", "at 3° from the normal to the ab plane": "over 50"}, "electron_density_of_states_mass_mₑ": 40, "effective_density_of_conduction_states_at_300_K_per_cm3": 6.5e+21, "conduction_bottom_at": "zone-boundary point k = (0, 0, 0.5)", "distance_to_the_next_conduction_band_eV": 0.0, "hole_mass_mₑ": 4.1, "hole_masses_by_direction_mₑ": {"at 26° from [10−1]": 1.8, "along [101]": 7.1, "along b": 20}, "hole_density_of_states_mass_mₑ": 4.7, "effective_density_of_valence_states_at_300_K_per_cm3": 2.6e+20, "valence_top_at": "Γ", "distance_to_the_next_valence_band_eV": 0.48}, "ground_state": {"method": "r²SCAN+rVV10", "program": "dft", "energy_above_hull_meV_per_atom": 92, "magnetic_order": "none"}, "notes_on_the_results": {"notes": ["The conduction band comes within 0.02 eV of its bottom at Γ too.", "Electrons, whose edge lies at the zone-boundary point k = (0, 0, 0.5): 71 mₑ along b, 140 at 3° from a and 1200 at 3° from the normal to the ab plane, with a harmonic mean of 140. Their band comes within 0.02 eV of that edge at Γ, where the gap counts as direct. Their density-of-states mass, with all bands and valleys, is 40.4 mₑ. At the edge's own wavevector, the next band lies 0.04 eV higher. Among the states within 0.1 eV of the edge, that vertical distance falls to zero.", "The gap of these bands, 0.71 eV, is well under HSE06's with spin–orbit coupling, 1.47, so their edges may be other states than the real ones, or have other shapes.", "The conduction band may be cerium's 4f, which r²SCAN misplaces.", "The remaining notes are on the crystal's structure and ground state.", "The crystal's relaxation moved far from the starting structure.", "At its size, the gap in r²SCAN+rVV10 is typically 20 to 40% too narrow, by our tests, and can be under half the real one."], "on_the_method": {"known_error": "We have no test on bands as narrow as its electrons' and holes', whose masses depend strongly on the functional, and whose real carriers often hop as small polarons."}}, "run_times": {"this_property": ["r²SCAN+rVV10 single point with band energies, 5 runs (14 atoms, 72 k-points): from 11 s (bands at 48 k-points) to 30 s (bands at 320 k-points) on 16 vCPUs (Intel Xeon), summing to 92 s.", "BoltzTraP2, band interpolation and Boltzmann transport (14 atoms, 15 bands, 356 irreducible k-points): 6 s on 4 vCPUs (Intel Xeon).", "Together these used 25 vCPU-minutes."]}}